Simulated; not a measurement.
{"series": "Responses to fields and strains: Al0.75Sc0.25N with 2 X on cation sites and 2 Hf on cation sites, in a cell of 48 formula units, stress-free", "what_changes": "the element X", "about": "These values are gathered from the members' own records, and the series may have further members that aren't given here. A pair of members is compared in the methods that have both. The methods disagree on it if two put it in opposite orders, each by more than any stated margin, and it's otherwise too close to tell if one is within that margin. Signs are counted likewise. A percentage is null where the mean size is within the margin. Agreement between methods doesn't show that they're right.", "quantities": [{"quantity": "the wurtzite phase's static permittivity along c", "methods_and_checks": ["DFT, for one domain at 0 K, from structures that the learned potential PET-MAD proposed. Each functional has its own relaxations. Against measurements, the static permittivity of stress-free cells in r²SCAN+rVV10 had errors of −35 to +15% (9 values) in AlN and its alloys."], "members": [{"member": "Mg", "r²SCAN+rVV10": 12.63, "r²SCAN": 12.64, "PBEsol": 13.58, "LDA": 13.38, "HSE06": 12.53}, {"member": "Ca", "r²SCAN+rVV10": 12.87, "r²SCAN": 12.9, "PBEsol": 13.82, "LDA": 13.59, "HSE06": 12.76}, {"member": "Zn", "r²SCAN+rVV10": 12.7, "r²SCAN": 12.71, "PBEsol": 13.65, "LDA": 13.44, "HSE06": 12.58}], "agreement": {"margin": 0.05, "all methods": {"on_each_member's_sign": {"agree": 3, "disagree": 0}, "on_each_pair's_order": {"agree": 2, "disagree": 0, "too_close_to_tell": 1}}, "r²SCAN against r²SCAN+rVV10": {"on_each_member's_sign": {"agree": 3, "disagree": 0}, "on_each_pair's_order": {"agree": 3, "disagree": 0}, "mean_difference": 0.0167, "mean_absolute_difference_as_percent_of_the_mean_size": 0.1, "mean_absolute_difference_in_changes_between_members_as_percent_of_their_mean_size": 8.3}, "PBEsol against r²SCAN+rVV10": {"on_each_member's_sign": {"agree": 3, "disagree": 0}, "on_each_pair's_order": {"agree": 3, "disagree": 0}, "mean_difference": 0.95, "mean_absolute_difference_as_percent_of_the_mean_size": 7.5, "mean_absolute_difference_in_changes_between_members_as_percent_of_their_mean_size": 0.0}, "LDA against r²SCAN+rVV10": {"on_each_member's_sign": {"agree": 3, "disagree": 0}, "on_each_pair's_order": {"agree": 3, "disagree": 0}, "mean_difference": 0.737, "mean_absolute_difference_as_percent_of_the_mean_size": 5.8, "mean_absolute_difference_in_changes_between_members_as_percent_of_their_mean_size": 12.5}, "HSE06 against r²SCAN+rVV10": {"on_each_member's_sign": {"agree": 3, "disagree": 0}, "on_each_pair's_order": {"agree": 2, "disagree": 0, "too_close_to_tell": 1}, "mean_difference": -0.11, "mean_absolute_difference_as_percent_of_the_mean_size": 0.9, "mean_absolute_difference_in_changes_between_members_as_percent_of_their_mean_size": 8.3}}}, {"quantity": "the wurtzite phase's e33, in C/m²", "methods_and_checks": ["DFT, for one domain at 0 K, from structures that the learned potential PET-MAD proposed. Each functional has its own relaxations. Against measurements, the constants e of stress-free cells in r²SCAN+rVV10 had errors of −13 to +24% (14 values) in AlN and its alloys."], "members": [{"member": "Mg", "r²SCAN+rVV10": 2.39, "r²SCAN": 2.3, "PBEsol": 2.55, "LDA": 2.69, "HSE06": 2.41}, {"member": "Ca", "r²SCAN+rVV10": 2.3, "r²SCAN": 2.22, "PBEsol": 2.45, "LDA": 2.57, "HSE06": 2.31}, {"member": "Zn", "r²SCAN+rVV10": 2.34, "r²SCAN": 2.25, "PBEsol": 2.49, "LDA": 2.63, "HSE06": 2.35}], "agreement": {"margin": 0.015, "all methods": {"on_each_member's_sign": {"agree": 3, "disagree": 0}, "on_each_pair's_order": {"agree": 3, "disagree": 0}}, "r²SCAN against r²SCAN+rVV10": {"on_each_member's_sign": {"agree": 3, "disagree": 0}, "on_each_pair's_order": {"agree": 3, "disagree": 0}, "mean_difference": -0.0867, "mean_absolute_difference_as_percent_of_the_mean_size": 3.7, "mean_absolute_difference_in_changes_between_members_as_percent_of_their_mean_size": 11.1}, "PBEsol against r²SCAN+rVV10": {"on_each_member's_sign": {"agree": 3, "disagree": 0}, "on_each_pair's_order": {"agree": 3, "disagree": 0}, "mean_difference": 0.153, "mean_absolute_difference_as_percent_of_the_mean_size": 6.5, "mean_absolute_difference_in_changes_between_members_as_percent_of_their_mean_size": 11.1}, "LDA against r²SCAN+rVV10": {"on_each_member's_sign": {"agree": 3, "disagree": 0}, "on_each_pair's_order": {"agree": 3, "disagree": 0}, "mean_difference": 0.287, "mean_absolute_difference_as_percent_of_the_mean_size": 12.2, "mean_absolute_difference_in_changes_between_members_as_percent_of_their_mean_size": 33.3}, "HSE06 against r²SCAN+rVV10": {"on_each_member's_sign": {"agree": 3, "disagree": 0}, "on_each_pair's_order": {"agree": 3, "disagree": 0}, "mean_difference": 0.0133, "mean_absolute_difference_as_percent_of_the_mean_size": 0.6, "mean_absolute_difference_in_changes_between_members_as_percent_of_their_mean_size": 11.1}}}, {"quantity": "the wurtzite phase's d33 with its plane clamped, in pm/V", "methods_and_checks": ["DFT, for one domain at 0 K, from structures that the learned potential PET-MAD proposed. Each functional has its own relaxations. Against measurements, the constants d of stress-free cells in r²SCAN+rVV10 had errors of −22 to +28% (9 values) in AlN and its alloys."], "members": [{"member": "Mg", "r²SCAN+rVV10": 10.62, "r²SCAN": 10.1, "PBEsol": 12.73, "LDA": 13.18, "HSE06": 10.81}, {"member": "Ca", "r²SCAN+rVV10": 10.1, "r²SCAN": 9.71, "PBEsol": 12.08, "LDA": 12.33, "HSE06": 10.28}, {"member": "Zn", "r²SCAN+rVV10": 10.1, "r²SCAN": 9.62, "PBEsol": 12.03, "LDA": 12.47, "HSE06": 10.27}], "agreement": {"margin": 0.05, "all methods": {"on_each_member's_sign": {"agree": 3, "disagree": 0}, "on_each_pair's_order": {"agree": 2, "disagree": 1}}, "r²SCAN against r²SCAN+rVV10": {"on_each_member's_sign": {"agree": 3, "disagree": 0}, "on_each_pair's_order": {"agree": 2, "disagree": 0, "too_close_to_tell": 1}, "mean_difference": -0.463, "mean_absolute_difference_as_percent_of_the_mean_size": 4.5, "mean_absolute_difference_in_changes_between_members_as_percent_of_their_mean_size": 25.0}, "PBEsol against r²SCAN+rVV10": {"on_each_member's_sign": {"agree": 3, "disagree": 0}, "on_each_pair's_order": {"agree": 2, "disagree": 0, "too_close_to_tell": 1}, "mean_difference": 2.01, "mean_absolute_difference_as_percent_of_the_mean_size": 19.5, "mean_absolute_difference_in_changes_between_members_as_percent_of_their_mean_size": 34.6}, "LDA against r²SCAN+rVV10": {"on_each_member's_sign": {"agree": 3, "disagree": 0}, "on_each_pair's_order": {"agree": 2, "disagree": 0, "too_close_to_tell": 1}, "mean_difference": 2.39, "mean_absolute_difference_as_percent_of_the_mean_size": 23.2, "mean_absolute_difference_in_changes_between_members_as_percent_of_their_mean_size": 63.5}, "HSE06 against r²SCAN+rVV10": {"on_each_member's_sign": {"agree": 3, "disagree": 0}, "on_each_pair's_order": {"agree": 2, "disagree": 0, "too_close_to_tell": 1}, "mean_difference": 0.18, "mean_absolute_difference_as_percent_of_the_mean_size": 1.8, "mean_absolute_difference_in_changes_between_members_as_percent_of_their_mean_size": 3.8}}}, {"quantity": "the wurtzite phase's thickness coupling kt², in %", "methods_and_checks": ["DFT, for one domain at 0 K, from structures that the learned potential PET-MAD proposed. Each functional has its own relaxations. Against measurements, the coupling of stress-free cells in r²SCAN+rVV10 had errors of −4 to +94% (7 values) in AlN and its alloys."], "members": [{"member": "Mg", "r²SCAN+rVV10": 18.5, "r²SCAN": 17.2, "PBEsol": 21.2, "LDA": 23.0, "HSE06": 19.0}, {"member": "Ca", "r²SCAN+rVV10": 16.9, "r²SCAN": 15.9, "PBEsol": 19.5, "LDA": 20.9, "HSE06": 17.4}, {"member": "Zn", "r²SCAN+rVV10": 17.4, "r²SCAN": 16.1, "PBEsol": 19.8, "LDA": 21.6, "HSE06": 17.8}], "agreement": {"margin": 0.15, "all methods": {"on_each_member's_sign": {"agree": 3, "disagree": 0}, "on_each_pair's_order": {"agree": 3, "disagree": 0}}, "r²SCAN against r²SCAN+rVV10": {"on_each_member's_sign": {"agree": 3, "disagree": 0}, "on_each_pair's_order": {"agree": 3, "disagree": 0}, "mean_difference": -1.2, "mean_absolute_difference_as_percent_of_the_mean_size": 6.8, "mean_absolute_difference_in_changes_between_members_as_percent_of_their_mean_size": 18.8}, "PBEsol against r²SCAN+rVV10": {"on_each_member's_sign": {"agree": 3, "disagree": 0}, "on_each_pair's_order": {"agree": 3, "disagree": 0}, "mean_difference": 2.57, "mean_absolute_difference_as_percent_of_the_mean_size": 14.6, "mean_absolute_difference_in_changes_between_members_as_percent_of_their_mean_size": 18.7}, "LDA against r²SCAN+rVV10": {"on_each_member's_sign": {"agree": 3, "disagree": 0}, "on_each_pair's_order": {"agree": 3, "disagree": 0}, "mean_difference": 4.23, "mean_absolute_difference_as_percent_of_the_mean_size": 24.1, "mean_absolute_difference_in_changes_between_members_as_percent_of_their_mean_size": 31.2}, "HSE06 against r²SCAN+rVV10": {"on_each_member's_sign": {"agree": 3, "disagree": 0}, "on_each_pair's_order": {"agree": 3, "disagree": 0}, "mean_difference": 0.467, "mean_absolute_difference_as_percent_of_the_mean_size": 2.7, "mean_absolute_difference_in_changes_between_members_as_percent_of_their_mean_size": 6.2}}}, {"quantity": "the wurtzite phase's C33, in GPa", "methods_and_checks": ["DFT, for one domain at 0 K, from structures that the learned potential PET-MAD proposed. Each functional has its own relaxations. Against measurements, the stiffness of stress-free cells in r²SCAN+rVV10 had errors of −16 to +14% (19 values) in AlN and its alloys."], "members": [{"member": "Mg", "r²SCAN+rVV10": 225.0, "r²SCAN": 228.0, "PBEsol": 200.0, "LDA": 204.0, "HSE06": 223.0}, {"member": "Ca", "r²SCAN+rVV10": 228.0, "r²SCAN": 229.0, "PBEsol": 203.0, "LDA": 209.0, "HSE06": 225.0}, {"member": "Zn", "r²SCAN+rVV10": 232.0, "r²SCAN": 234.0, "PBEsol": 207.0, "LDA": 211.0, "HSE06": 229.0}], "agreement": {"margin": 1.5, "all methods": {"on_each_member's_sign": {"agree": 3, "disagree": 0}, "on_each_pair's_order": {"agree": 2, "disagree": 0, "too_close_to_tell": 1}}, "r²SCAN against r²SCAN+rVV10": {"on_each_member's_sign": {"agree": 3, "disagree": 0}, "on_each_pair's_order": {"agree": 2, "disagree": 0, "too_close_to_tell": 1}, "mean_difference": 2.0, "mean_absolute_difference_as_percent_of_the_mean_size": 0.9, "mean_absolute_difference_in_changes_between_members_as_percent_of_their_mean_size": 28.6}, "PBEsol against r²SCAN+rVV10": {"on_each_member's_sign": {"agree": 3, "disagree": 0}, "on_each_pair's_order": {"agree": 3, "disagree": 0}, "mean_difference": -25.0, "mean_absolute_difference_as_percent_of_the_mean_size": 10.9, "mean_absolute_difference_in_changes_between_members_as_percent_of_their_mean_size": 0.0}, "LDA against r²SCAN+rVV10": {"on_each_member's_sign": {"agree": 3, "disagree": 0}, "on_each_pair's_order": {"agree": 3, "disagree": 0}, "mean_difference": -20.3, "mean_absolute_difference_as_percent_of_the_mean_size": 8.9, "mean_absolute_difference_in_changes_between_members_as_percent_of_their_mean_size": 28.6}, "HSE06 against r²SCAN+rVV10": {"on_each_member's_sign": {"agree": 3, "disagree": 0}, "on_each_pair's_order": {"agree": 3, "disagree": 0}, "mean_difference": -2.67, "mean_absolute_difference_as_percent_of_the_mean_size": 1.2, "mean_absolute_difference_in_changes_between_members_as_percent_of_their_mean_size": 14.3}}}]}